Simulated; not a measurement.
{"step": "SiH3CH3* → CH3* + SiH3*", "face": "Ti₅Si₃(0001)", "about": "Part of a network of reactions for the thermal atomic layer deposition of Ti5Si3 on itself. The slab was cut from the crystal at rev-vdW-DF2's lattice (a = 7.444, c = 5.105 Å), and is 7.7 Å thick, with its lowest 53% of atoms held and Si and Ti outermost. In rev-vdW-DF2 it had the lowest surface energy of 13 endings of 3 low-index faces that aren't polar, each in its smallest cell, at chemical potentials midway between those of the film's equilibria with its two neighbouring solids. It's a magnet in rev-vdW-DF2, with up to 0.3 μB on an atom, and the learned potentials that proposed its structures take no spin. In rev-vdW-DF2's tests of this slab with Cl, CO and an adatom, a finer k-mesh than the energies' moved an energy of adsorption by up to 0.005 eV (0.2%), and more held layers by 0.08 eV (3.8%), where the percentages are of those energies' mean size. The moments lie in the slab's held underside, and the calculated crystal has none. They vary by a few μB a cell with the method and the k-mesh, at little cost in energy. r²SCAN+rVV10 would make the clean slab a stronger magnet, and 10 meV an atom lower than without spin, but that state isn't used.", "method": "Plane-wave PAW DFT in our DFT code. rev-vdW-DF2 made the structures and vibrations, from starts that learned potentials proposed, and r²SCAN+rVV10, optB88-vdW and RPBE are single points on those structures. optB88-vdW is close kin to rev-vdW-DF2, so their agreement shows little, and RPBE has no dispersion, so it binds large fragments too weakly. A star marks what is adsorbed. Each fragment is alone in its cell on a clean face, where a film that grows is crowded and rough. Energies are electronic, with no zero-point energy unless they say so. The slab is Ti54Si36, with its lowest 48 atoms held, in a cell of 1.44 nm² by 25 Å, with a dipole correction. Its k-mesh is 2×2 shifted for structures and 3×3 shifted for energies, which are extrapolated from a Gaussian smearing of 0.2 eV. Each energy had a search for lower electronic states. rev-vdW-DF2's also tested for a magnet, and the other methods have spin only where it found one. Wavenumbers are with the slab held still, so by the reduced mass the stretch of a bond to one of its atoms is too low, by up to about half where that atom is much the lighter. Reactants and products are each at their lowest found, and apart, from runs that aren't among those timed here. For a metal complex that any cycle doses, a whole silane, H2, O2, O3 and N2O, that is only among the forms in which it lands from the gas. Free molecules and solids were relaxed in rev-vdW-DF2 too, in cells and meshes of their own, and each method has one cutoff for them and the slab. Atoms count as bonded within 1.22 times the sum of their covalent radii plus 0.1 Å, and hollows of different stacking aren't told apart.", "search": "The learned potential PET-MAD began 18 scans and 40 guesses with the bonds half made, and refined the lowest, which it also tried at 24 other places. Another learned potential climbed from 32 copies of the lowest tops. DFT tried 3 of the lowest paths, and a lower one may exist. Moves between sites and conformers are taken to be faster than the step. One calculator jumped between all these structures, which is the likely cause of any warning on its trajectory's energy.", "known_errors": ["Against 15 barriers of small molecules on Ru, Rh, Ir and NiAl, derived from measurements (three are those of functionals that match molecular beams, one of them RPBE), the mean absolute error was 0.41 eV (46% of the mean size) in rev-vdW-DF2, 0.50 (55%) in r²SCAN+rVV10, 0.35 (39%) in optB88-vdW and 0.16 (18%) in RPBE. On average rev-vdW-DF2 put the 7 from the gas 0.56 eV (77%) too low, the 5 splittings on the surface 0.29 eV (31%) too low and the 3 recombinations 0.28 eV (22%) too high. In rev-vdW-DF2, 29 differences between them of over 0.2 eV (0.87 on average) were 58% off, and 86% had the right sign. So rev-vdW-DF2 missed our pass mark (0.2 eV and 25%, with differences under 50% off and 85% right in sign). RPBE met it. Trends between faces are barely tested. No measured case had a halogen, a precursor or a large ligand, or was on Mo or a silicide.", "A random 162 steps were searched again on PET-MAD alone, about three times as hard and from another seed. In rev-vdW-DF2 its top was over 0.1 eV lower (about 14% of a typical barrier) in 24, and that much higher in 11. Only 10 of the lower ones were converged saddles that lead to the products, and those were at most 0.5 eV lower.", "As a test of the program alone, VASP made r²SCAN+rVV10 single points on the same structures for 1099 steps of smaller fragments without spin. Its barriers differed from our DFT code's by a mean 0.004 eV (0.6% of their mean size), and by at most 0.03."], "outcome": "The top is a saddle that was converged on DFT's forces, with a negative curvature along its mode. DFT relaxations from its two sides gave the structures before and after it. Those could stop at 0.05 eV/Å, so either may be a shelf and no true minimum.", "top_above_the_reactants_eV": {"rev-vdW-DF2": 1.16, "r²SCAN+rVV10": 1.26, "optB88-vdW": 1.12, "RPBE": 1.29, "range": "0.17 eV, 14% of their mean size (0.14 eV without RPBE)"}, "top_above_the_free_molecule_eV": {"rev-vdW-DF2": -1.33, "r²SCAN+rVV10": -1.4, "optB88-vdW": -1.25, "RPBE": -0.37, "range": "1.03 eV, 95% of their mean size (0.15 eV without RPBE)", "signs": "agree"}, "reaction_energy_eV": {"rev-vdW-DF2": -0.6, "r²SCAN+rVV10": -0.6, "optB88-vdW": -0.57, "RPBE": -0.27, "range": "0.33 eV, 65% of their mean size (0.03 eV without RPBE)", "signs": "agree"}, "rates": {"about": "By transition-state theory, at kT/h over the highest in free energy of the top and the two sides, with no tunnelling, diffusion or count of equivalent paths. Where two fragments meet, a constant is per site, and is to be multiplied by both coverages. The adsorbate's atoms vibrate harmonically on a rigid slab, with imaginary modes and those under 50 cm⁻¹ raised to that, which understates the entropy of what is loosely bound.", "°C": [200, 300, 400], "forward": {"rev-vdW-DF2_zero_point_change_to_the_top_eV": -0.06, "rev-vdW-DF2_prefactor_over_the_top_at_300_°C_per_s": "7.0e+12", "log10_rate_constant_per_s": {"rev-vdW-DF2": [1.1, 3.2, 4.7], "r²SCAN+rVV10": [0.0, 2.3, 4.0], "optB88-vdW": [1.5, 3.6, 5.0], "RPBE": [-0.2, 2.1, 3.8], "range": [1.7, 1.5, 1.2], "range_without_RPBE": [1.5, 1.3, 1.0]}}, "backward": {"rev-vdW-DF2_zero_point_change_to_the_top_eV": -0.02, "rev-vdW-DF2_prefactor_over_the_top_at_300_°C_per_s": "2.8e+13", "log10_rate_constant_per_s": {"rev-vdW-DF2": [-5.2, -1.9, 0.4], "r²SCAN+rVV10": [-6.2, -2.7, -0.3], "optB88-vdW": [-4.5, -1.3, 1.0], "RPBE": [-3.0, -0.1, 2.0], "range": [3.2, 2.6, 2.3], "range_without_RPBE": [1.7, 1.4, 1.3]}}, "from_the_gas": {"about": "Of an ideal gas that is trapped at every collision, and then either leaves or takes this step, on 15 sites a nm².", "collisions_per_site_and_s_at_10_Pa": [12000.0, 11000.0, 10000.0], "log10_chance_per_collision": {"rev-vdW-DF2": [0.0, 0.0, 0.0], "r²SCAN+rVV10": [0.0, 0.0, 0.0], "optB88-vdW": [0.0, 0.0, 0.0], "RPBE": [-0.3, -0.8, -1.2], "range": [0.3, 0.8, 1.2], "range_without_RPBE": [0.0, 0.0, 0.0]}}}, "in_rev-vdW-DF2": {"apart": {"SiH3CH3*": "Si to 3 Ti; H to 1 Ti (×3)", "CH3*": "C to 3 Ti", "SiH3*": "Si to 3 Ti; H to 1 Ti (×2)"}, "along_the_path": {"before": {"eV_against_the_top_on_the_structures_mesh": -0.71, "parting_C1–Si5_Å": 1.95, "bonded": "C to 1 Ti; H to 1 Ti (×3); Si to 3 Ti"}, "top": {"eV_against_the_top_on_the_structures_mesh": 0.0, "parting_C1–Si5_Å": 3.13, "bonded": "C to 1 Ti; Si to 3 Ti; H to 1 Ti (×2)"}, "after": {"eV_against_the_top_on_the_structures_mesh": -0.15, "parting_C1–Si5_Å": 3.48, "bonded": "C to 1 Si and 1 Ti; Si to 3 Ti; H to 1 Ti (×2)"}}, "at_the_top": {"bonds_to_the_slab_Å": {"C1–Ti(s)": [2.2], "Si5–Ti(s)": [2.53, 2.54, 2.77], "H7–Ti(s)": [1.93], "H8–Ti(s)": [1.94]}, "own_bonds_Å": {"C1–H2": 1.1, "C1–H3": 1.1, "C1–H4": 1.1, "Si5–H6": 1.49, "Si5–H7": 1.61, "Si5–H8": 1.61}, "bader_charge_e": -1.17, "bader_charges_e": {"C1": -0.45, "H2": -0.02, "H3": -0.01, "H4": -0.01, "Si5": 1.24, "H6": -0.62, "H7": -0.65, "H8": -0.65}, "work_function_eV": {"clean": 4.54, "with_it": 4.65}, "d_band_centre_of_the_bonded_atoms_when_clean_eV": 0.95, "moment_of_the_cell_μB": {"clean": 2.07, "with_it": 2.7}, "largest_move_of_a_slab_atom_Å": 0.28, "wavenumbers_cm-1": "31i 114 154 196 232 281 352 450 508 524 540 569 657 1121 1225 1229 1348 1377 1538 1561 2138 2888 2957 2971", "structure_Å": "C1 0.00 0.00 2.09; H2 0.93 0.53 2.34; H3 -0.81 0.58 2.57; H4 0.08 -0.99 2.57; Si5 -2.69 -1.55 1.72; H6 -2.32 -1.34 3.15; H7 -2.76 -3.16 1.75; H8 -4.11 -0.81 1.75; Ti(s) -0.76 -0.44 0.07; Ti(s) -2.42 -3.25 -0.15; Ti(s) -4.02 -0.47 -0.15"}}, "doubts": ["Some of these results are doubtful; see the notes after them."], "notes_on_the_results": {"doubts": ["SiH3CH3* has no spin in r²SCAN+rVV10, which would make the slab a stronger magnet. Its energy includes rev-vdW-DF2's change with spin less the clean slab's, of -0.02 eV.", "SiH3CH3* had the program's warning on its electronic state: unconfirmed state.", "CH3* has no spin in r²SCAN+rVV10, which would make the slab a stronger magnet. Its energy includes rev-vdW-DF2's change with spin less the clean slab's, of -0.03 eV.", "CH3* had the program's warning on its electronic state: unconfirmed state.", "SiH3* has no spin in r²SCAN+rVV10, which would make the slab a stronger magnet. Its energy includes rev-vdW-DF2's change with spin less the clean slab's, of -0.02 eV.", "SiH3* had the program's warning on its electronic state: unconfirmed state.", "The top has no spin in r²SCAN+rVV10, which would make the slab a stronger magnet. Its energy includes rev-vdW-DF2's change with spin less the clean slab's, of -0.01 eV.", "The top had the program's warning on its electronic state: unconfirmed state.", "On PET-MAD the molecule broke as it landed in 6 of 40 tries, so it probably also has a faster way to split than this one."]}, "run_times": ["a search for a fragment's poses with the learned potential PET-MAD (98 atoms): 571 s on 16 vCPUs (AMD EPYC).", "a search for a step's saddles with the learned potential PET-MAD (98 atoms): 2,289 s on 16 vCPUs (Intel Xeon).", "rev-vdW-DF2 search for a saddle and its ends in our DFT code, with the learned potential PET-MAD choosing the steps, 2 runs (98 atoms): 2,314 to 3,467 s each on 16 vCPUs (Intel Xeon).", "rev-vdW-DF2 relaxation of a slab in our DFT code (90 atoms): 360 s on 16 vCPUs (AMD EPYC).", "rev-vdW-DF2 single point on a slab in our DFT code, with a search for lower electronic states, 5 runs (90 to 98 atoms): 38 to 9,352 s each on 16 vCPUs (AMD EPYC, Intel Xeon).", "r²SCAN+rVV10 single point on a slab in our DFT code, with a search for lower electronic states, 2 runs (90 to 98 atoms): 334 to 366 s each on 16 vCPUs (Intel Xeon).", "optB88-vdW single point on a slab in our DFT code, with a search for lower electronic states, 2 runs (90 to 98 atoms): 889 to 1,098 s each on 16 vCPUs (AMD EPYC).", "RPBE single point on a slab in our DFT code, with a search for lower electronic states, 2 runs (90 to 98 atoms): 1,175 to 1,244 s each on 16 vCPUs (AMD EPYC).", "searches for saddles and their ends with a learned potential, and not DFT (98 atoms): 28 s on one shared H100.", "rev-vdW-DF2 force constants of an adsorbate by finite differences in our DFT code, 2 runs (98 atoms): 1,360 to 1,950 s each on 16 vCPUs (Intel Xeon)."]}